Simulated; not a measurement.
{"formula": "Ni5O6", "space_group": "C2/m", "property": "band gap and magnetic moments under pressure", "method": {"name": "r²SCAN+U (U = 2.4 eV on Ni), from cells of slightly less and more volume with the shape and atoms relaxed, at 0 K", "program": "dft", "known_error": "In our tests of r²SCAN on nine mostly stiff crystals without moments, the gap's dE/d ln V was on average 1.0 eV from the measured one and its dE/dP 7 meV per GPa, though a soft crystal's error per GPa can be many times that, and those tests say nothing of a magnet's slopes."}, "notes": ["The remaining notes are on the crystal's structure and ground state.", "In our tests on oxides of divalent Mn or Ni, the gap in r²SCAN with a U was mostly too narrow, by up to 1.8 eV.", "r²SCAN+U can choose the wrong magnetic order, or give one to a crystal that really has none."], "caution": "Some of these results are doubtful; see the notes after them.", "values": {"gap_slope_with_pressure_meV_per_GPa": -4.8, "gap_slope_with_log_volume_eV": 0.78, "least_direct_gap_slope_with_log_volume_eV": 0.73, "log_moment_slope_with_log_volume": 0.3, "hydrostatic_bulk_modulus_GPa": 164}, "structure": {"cell": {"a": 5.126, "b": 8.653, "c": 5.108, "beta": 111.01}, "sites": [["Ni", "2a", 0, 0, 0], ["Ni", "4g", 0, 0.3393, 0], ["Ni", "4h", 0, 0.1694, 0.5], ["O", "4i", 0.2571, 0, 0.7788], ["O", "8j", 0.2215, 0.1848, 0.2335]], "relaxed_in": "r²SCAN+U (U = 2.4 eV on Ni)", "starting_structure": "a calculated one from the Materials Project"}, "ground_state": {"method": "r²SCAN+U", "program": "dft", "energy_above_hull_meV_per_atom": 55, "band_gap_eV": 0.32, "magnetic_order": "ferrimagnetic", "kind_of_order_is_decided_in_this_method": false}, "notes_on_the_results": {"notes": ["With 1% less and more volume (steps of 0.01 in ln V), and the shape and atoms relaxed, in the same magnetic order, the pressure changes by +1.68 and −1.60 GPa, which is a bulk modulus of 164 GPa. Each 1% of volume changes a by 0.39%, b by 0.29% and c by 0.37%, and the angles too.", "The r²SCAN+U gap changes by −8 meV when squeezed and by +7 meV when stretched, so dE/d ln V is 0.78 eV and dE/dP is −4.8 meV per GPa.", "The least direct gap changes by −7 meV when squeezed and by +7 meV when stretched, so its dE/d ln V is 0.73 eV and its dE/dP is −4.5 meV per GPa.", "The integral of the spin density's size, which is 0.74 μB per atom, changes by −0.30% when squeezed and by +0.30% when stretched, so d ln m/d ln V is 0.30. The net moment doesn't change.", "A slope of under 1 eV in the volume is within the method's error, so even its sign is unsure.", "The remaining notes are on the crystal's structure and ground state.", "The magnetic order is undecided, since most of the net moment is that of Ni spins, alone or in chains or layers, on which the other spins' couplings largely cancel, and no order was obtained that differs only in that these alternate."]}, "run_times": {"this_property": ["r²SCAN+U relaxation in a fixed cell, 7 runs (11 atoms, 360 k-points, spin-polarised): from 20 s (1 step) to 68 s (7 steps) on 16 vCPUs (AMD EPYC), summing to 5.4 min.", "r²SCAN+U single point with band energies, 3 runs (11 atoms, 360 k-points, bands at 82 k-points, spin-polarised): 14 to 23 s each on 16 vCPUs (AMD EPYC), summing to 60 s.", "Together these used 1.7 vCPU-hours."]}}